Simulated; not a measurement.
{"formula": "Cu3VS4", "space_group": "P-43m", "property": "relaxed structure and ground state", "method": {"name": "r²SCAN-L", "program": "VASP 6.6.1", "in_general": "The crystal is relaxed with density functional theory in VASP, a plane-wave PAW code, using r²SCAN-L, a meta-GGA functional that takes the density's Laplacian in place of the orbitals' kinetic energy, with spin. DFT starts from a learned potential's guess (PET-MAD or PET-OMat) where that lies near the starting structure, and from the starting structure too where the guess goes far. A few collinear magnetic orders are tried wherever a moment survives, and the relaxation keeps the starting symmetry unless such an order lowers it. All this is at 0 K, for perfectly ordered crystals, without zero-point energy, spin–orbit coupling, a Hubbard U or long-range dispersion forces. VASP gives the energies, forces and stresses, and our own optimiser moves the atoms and the cell, with the stress corrected for the finite cutoff. With moments it converges badly in VASP at these settings. In our tests on 16 small magnets a tenth of its runs failed, and only four crystals had a result after four or more hours on 16 CPUs. Four elements that it doesn't take here converged in it to energies that seem too low by over 0.1 eV per atom, and a compound could do the same.", "caveats": ["In our tests this functional took one or more elements, which it isn't run on, to energies that seem too low by over 0.1 eV per atom. A compound could do the same."]}, "values": {"volume_Å3_per_atom": 19.63, "density_g_per_cm3": 3.91, "formation_energy_eV_per_atom": -0.681, "band_gap_eV": 1.1, "least_direct_gap_eV": 1.41, "magnetic_order": "none"}, "structure": {"cell": {"a": 5.395}, "sites": [["Cu", "3c", 0, 0.5, 0.5], ["V", "1b", 0.5, 0.5, 0.5], ["S", "4e", 0.2633, 0.2633, 0.2633]], "relaxed_in": "r²SCAN-L", "starting_structure": "a measured one from the Crystallography Open Database", "before_relaxation": {"space_group": "P-43m", "cell": {"a": 5.391}, "sites": [["Cu", "3c", 0, 0.5, 0.5], ["V", "1b", 0.5, 0.5, 0.5], ["S", "4e", 0.2628, 0.2628, 0.2628]]}}, "measured": ["Measured at an unlisted temperature: a = 5.391 Å (Trojer, American Mineralogist 51, 890, 1966; COD 9000142). The relaxed volume is 0.2% larger. In the measured cell, the relaxed fractional coordinates put every atom within 0.01 Å of its measured place."], "notes_on_the_results": {"notes": ["Relaxed Cu₃VS₄: space group P-43m, 8 atoms in the primitive cell, 19.63 Å³ per atom, 3.91 g/cm³", "Neighbours: Cu has 4 S at 2.30 Å and 2 V at 2.70 Å [CuS₄ tetrahedron, angles 104 to 112°]. V has 4 S at 2.21 Å and 6 Cu at 2.70 Å [VS₄ tetrahedron]. S has 1 V at 2.21 Å and 3 Cu at 2.30 Å. The shortest Cu–Cu distance is 3.82 Å.", "Formation energy: −0.681 eV per atom, from fcc Cu (space group Fm-3m), bcc V (space group Im-3m) and orthorhombic S₈ (space group Fddd).", "Magnetism: no moments survive from a start with parallel spins.", "Band gap (r²SCAN-L): 1.10 eV, indirect, from R to X. The least direct gap is 1.41 eV, at a point near k = (0.5, 0.5, 0.2). Here k is in the reciprocal axes of the conventional cell."]}, "run_times": {"this_calculation": ["VASP, r²SCAN-L single point, 2 runs (8 atoms): 50 s (32 k-points, spin-polarised, light settings) and 95 s (128 k-points) on 4 vCPUs (Intel Xeon).", "The learned potential PET-OMat, finite-difference Hessian to precondition DFT's relaxation (8 atoms): 14 s on 4 vCPUs (AMD EPYC).", "VASP, r²SCAN-L relaxation (8 atoms, 32 k-points, 3 steps): 3.8 min on 4 vCPUs (AMD EPYC).", "VASP, r²SCAN-L single point with band energies (8 atoms, 54 k-points, bands at 70 k-points): 4.2 min on 4 vCPUs (AMD EPYC).", "Together these used 43 vCPU-minutes."]}}